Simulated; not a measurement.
{"formula": "InF2", "space_group": "C2/m", "property": "elastic stiffness", "method": {"name": "r²SCAN, from the stresses under strains of about 1% with the atoms relaxed, at 0 K", "program": "dft", "known_error": "In our tests of r²SCAN on semiconductors and insulators without moments, the bulk modulus was typically 6% from the measured one (167 crystals), and the shear modulus 4%, mostly too high (57)."}, "notes": ["The constants are the independent ones, in Voigt's notation, with x along a and y in the plane of a and b.", "The first three moduli are a polycrystal's, as Hill's means of Reuss's and Voigt's bounds, and they give the sound speeds and the Debye temperature. The hydrostatic bulk modulus is a single crystal's, in the limit of zero pressure. The minimum conductivity is Cahill's estimate of what vibrations alone would carry in the same solid fully disordered, at high temperature, and isn't the crystal's.", "An elastically stable crystal can still have unstable vibrations.", "The remaining notes are on the crystal's structure and ground state.", "The gap of a halide in r²SCAN is typically 25 to 35% too narrow, by our tests."], "caution": "Some of these results are doubtful; see the notes after them.", "values": {"bulk_modulus_GPa": 47.8, "shear_modulus_GPa": 17.5, "young_modulus_GPa": 46.8, "poisson_ratio": 0.34, "elastically_stable": true, "elastic_constants_GPa": {"C11": 62.9, "C12": 23.9, "C13": 45.2, "C22": 85.2, "C23": 64.0, "C33": 91.7, "C44": 37.2, "C55": 15.5, "C66": 16.3, "C15": -11.3, "C25": -6.7, "C35": -2.5, "C46": -4.3}, "density_g_per_cm3": 5.71, "hydrostatic_bulk_modulus_GPa": 39.3, "bulk_modulus_bounds_GPa": [39.3, 56.2], "shear_modulus_bounds_GPa": [14.1, 20.9], "universal_anisotropy_index": 2.9, "bulk_over_shear_modulus": 2.73, "young_moduli_along_x_y_z_GPa": [31.0, 35.5, 26.6], "linear_compressibilities_along_x_y_z_per_TPa": [19.7, 13.5, -7.72], "longitudinal_sound_speed_km_per_s": 3.53, "transverse_sound_speed_km_per_s": 1.75, "mean_sound_speed_km_per_s": 1.96, "debye_temperature_K": 238, "minimum_lattice_thermal_conductivity_W_per_m_K": 0.65}, "measured": ["Measured on InF2 (phase not stated): density 6.1 g/cm³.", "Measured on InF2 (phase not stated): density 6.01 g/cm³."], "structure": {"cell": {"a": 9.671, "b": 3.683, "c": 6.024, "beta": 124.11}, "sites": [["In", "4i", 0.1673, 0, 0.1858], ["F", "4i", 0.215, 0, 0.8313], ["F", "4i", 0.3701, 0, 0.5849]], "relaxed_in": "r²SCAN", "starting_structure": "a calculated one from the Alexandria database"}, "ground_state": {"method": "r²SCAN", "program": "dft", "energy_above_hull_meV_per_atom": 0, "magnetic_order": "none"}, "notes_on_the_results": {"notes": ["The crystal is so anisotropic that its polycrystal's moduli are only a rough guide."]}, "run_times": {"this_property": ["r²SCAN relaxation in a fixed cell for the elastic constants, 5 runs (6 atoms, 192 k-points): from 8 s (1 step) to 16 s (5 steps) on 4 vCPUs (AMD EPYC), summing to 67 s.", "r²SCAN relaxation in a fixed cell for the elastic constants, 4 runs (6 atoms, 192 k-points): from 8 s to 20 s (both of those: 5 steps) on 16 vCPUs, summing to 45 s.", "Together these used 16 vCPU-minutes."]}}